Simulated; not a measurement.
{"formula": "CaCO3", "space_group": "Ama2", "property": "spin–orbit splittings at the band edges", "method": {"name": "r²SCAN with spin–orbit coupling", "program": "dft", "known_error": "In our tests on 11 semiconductors with no atom heavier than tellurium, r²SCAN's split-off energies were typically 5% under the measured ones (in Carrier and Wei, arXiv:cond-mat/0403409), while its gaps are usually too narrow, and its spin splittings have had only one test against measurement (Sakano et al., arXiv:1205.3005)."}, "notes": ["The bands, and so the gap, were made self-consistent with spin–orbit coupling, with no atom moved.", "Coordinates of k are in the reciprocal axes of the conventional cell.", "The remaining notes are on the crystal's structure and ground state.", "The gap in r²SCAN is typically 20 to 30% too narrow, by our tests."], "structure": {"cell": {"a": 8.507, "b": 6.364, "c": 4.524}, "sites": [["Ca", "4a", 0, 0, 0], ["C", "4b", 0.25, 0.1439, 0.4382], ["O", "4b", 0.25, 0.1068, 0.1597], ["O", "8c", 0.117, 0.1647, 0.5713]], "relaxed_in": "r²SCAN", "starting_structure": "a calculated one from the Alexandria database"}, "values": {"r²SCAN_gap_without_the_coupling_eV": 5.26, "r²SCAN_gap_with_the_coupling_eV": 5.26, "valence_top_at": "near k = (0, 0, 0.67)", "conduction_bottom_at": "Γ", "valence_spin_splitting_meV": 0, "conduction_spin_splitting_meV": 0, "conduction_spin_splitting_coefficient_α_eV_Å": "under 0.05"}, "ground_state": {"method": "r²SCAN", "program": "dft", "energy_above_hull_meV_per_atom": 46, "magnetic_order": "none"}, "notes_on_the_results": {"notes": ["Without the coupling, neither edge is a threefold level that lies clear of the other bands, so no split-off energy is given.", "Spins at the valence edge: the band's two branches lie within 1 meV of each other. The edge is a valley away from the k-points at which time reversal makes them meet, so it has no linear coefficient.", "Spins at the conduction edge: the band's two branches lie within 1 meV of each other. Near Γ they have no splitting that is linear in k, or one with a coefficient under 0.05 eV Å.", "The remaining notes are on the crystal's structure and ground state.", "The crystal lies 46 meV per atom above another structure of this formula, a measured one (COD 9000965) in space group R-3c."]}, "run_times": {"this_property": ["r²SCAN+SOC single point with band energies (10 atoms, 96 k-points, with a search for the band edges over many further k-points): 14 s on 16 vCPUs (Intel Xeon)."]}}